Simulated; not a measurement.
{"formula": "CaY2BiO6", "space_group": "R3", "property": "band gap", "method": {"name": "HSE06, without phonons or spin–orbit coupling, but for the values that name the coupling", "program": "dft", "known_error": "We have no test on such magnets, and in our tests on 44 magnetic insulators of 3d metals HSE06 missed the measured gap by 0.7 eV on average."}, "notes": ["Whether the gap is direct is judged in the zone of the magnetic cell, which is twice as large as the crystal's primitive cell and folds its bands.", "That is with the moments along c, and is only an estimate, since a magnet's band edges may be other states in the two methods.", "The remaining notes are on the crystal's structure and ground state.", "r²SCAN can choose the wrong magnetic order, or give one to a crystal that really has none."], "caution": "The crystal's structure or ground state is in some doubt; see the notes after the results.", "values": {"band_gap_eV": 1.29, "gap_type": "indirect", "least_direct_gap_eV": 1.34, "band_gap_with_spin_orbit_eV": 1.29, "sizes_of_the_largest_moments_within_atomic_spheres_μB": {"O": 0.18, "Bi": 0.12}}, "structure": {"cell": {"a": 5.832, "c": 15.132}, "sites": [["Ca", "3a", 0, 0, 0], ["Y", "3a", 0, 0, 0.2194], ["Y", "3a", 0, 0, 0.7198], ["Bi", "3a", 0, 0, 0.5071], ["O", "9b", 0.0399, 0.3679, 0.7813], ["O", "9b", 0.0571, 0.6802, 0.2772]], "relaxed_in": "r²SCAN", "starting_structure": "a calculated one from the Alexandria database"}, "ground_state": {"method": "r²SCAN", "program": "dft", "energy_above_hull_meV_per_atom": 79, "band_gap_eV": 0.6, "band_gap_with_spin_orbit_eV": 0.6, "magnetic_order": "antiferromagnetic", "kind_of_order_is_decided_in_this_method": false}, "notes_on_the_results": {"notes": ["Spin–orbit coupling doesn't change the gap in r²SCAN on this structure, and so is taken not to change HSE06's.", "The coupling changes the ground state's gap by at most a third, and on average narrows its direct gaps by under a third of the least one, so the bands are taken not to be inverted by it.", "The remaining notes are on the crystal's structure and ground state.", "The magnetic order is undecided, since the lowest states are too close to rank with confidence.", "The gap depends on the order: in r²SCAN and on the same k-points, another state, with a net moment of 1.0 μB per formula unit, has a gap that is 0.35 eV narrower.", "By the formula's charges, its Bi has a partly filled s shell, so in the real crystal those ions may split into two valences, and have no moments. In our tests the lowest forms of BaBiO₃, SrBiO₃ and BiO₂ had two Bi sites and no moments."]}, "run_times": {"this_property": ["HSE06 single point with band energies (20 atoms, 32 k-points, bands at 4 k-points, spin-polarised): 78 s on 16 vCPUs (AMD EPYC)."]}}